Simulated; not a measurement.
{"formula": "PtGe2Te2Se2", "space_group": "C2/m", "property": "relaxed structure and formation energy", "method": {"name": "r²SCAN+rVV10", "program": "our DFT code", "known_error": "On layered crystals in our tests, it missed measured formation enthalpies by 0.08 eV per atom and volumes by 1.9% on average. Its competing phases and elements may have used one too. Put on one zero, their energies agreed within 0.13 meV per atom in nine of ten, but about one magnetic run in fifty ended in another state."}, "notes": ["A learned potential took the relaxation's first steps, and DFT finished it. No distortion of lower symmetry was looked for, except any that an order of spins or orbitals brings, so the crystal may be unstable against one.", "The values with spin–orbit coupling rest on a further run, with no atom moved. All the others leave it out. In our tests on six compounds, our DFT code and VASP differed by 0.01 eV per atom on average in the coupling's effect on the formation energy.", "The hull is built from a list of measured and predicted phases of these elements, in the same method. Most of those were relaxed by a learned potential and then loosely by DFT, which in a few left the potential's cell as it was.", "In our tests the cohesive energies of 22 transition metals missed by 0.4 eV per atom on average, and a compound carries its elements' errors in proportion.", "Our list of phases has no other structure of this formula, so none was compared.", "Without spin–orbit coupling, a narrow gap in r²SCAN+rVV10 of a compound of Sb, Te, Hg or Tl can be too wide as well as too narrow."], "caution": "Some of these results are doubtful; see the notes after them.", "values": {"formation_energy_eV_per_atom": -0.286, "energy_above_hull_meV_per_atom": 61, "cohesive_energy_eV_per_atom": 3.81, "band_gap_eV": 0.13, "gap_is_direct": false, "least_direct_gap_eV": 0.18, "density_g_per_cm3": 7.06, "volume_Å3_per_atom": 25.33, "magnetic_order": "none", "formation_energy_with_spin_orbit_eV_per_atom": -0.276, "band_gap_with_spin_orbit_eV": 0.1, "least_direct_gap_with_spin_orbit_eV": 0.17, "dimensions_of_bonding": 2, "is_polar": false, "nearest_neighbours_Å": {"Ge–Se": 2.46, "Pt–Ge": 2.5, "Pt–Te": 2.66}, "neighbours": {"Pt": "2 Ge at 2.50 Å and 4 Te at 2.66 Å", "Ge": "2 Se at 2.46 Å, 1 Pt at 2.50 Å and 1 Te at 2.68 Å [GeSe₂Te, with angles of 89 and 102°]", "Te": "2 Pt at 2.66 Å and 1 Ge at 2.68 Å", "Se": "2 Ge at 2.46 Å (102° apart)"}, "shortest_distances_of_other_pairs_Å": {"Pt–Pt": 3.82, "Ge–Ge": 3.82}, "lowest_mixture_of_other_formulas": [{"formula": "GeSe2", "space_group": "I-42d", "share_of_atoms": 0.429, "formation_energy_eV_per_atom": -0.301, "structure_is_from": "the Materials Project"}, {"formula": "PtGeTe", "space_group": "Pbca", "share_of_atoms": 0.429, "formation_energy_eV_per_atom": -0.509, "structure_is_by_analogy": true}, {"formula": "Te", "share_of_atoms": 0.143}], "energy_above_that_mixture_meV_per_atom": 61}, "structure": {"cell": {"a": 11.452, "b": 3.821, "c": 9.067, "beta": 116.64}, "sites": [["Pt", "2a", 0, 0, 0], ["Ge", "4i", 0.2392, 0, 0.1893], ["Te", "4i", 0.4727, 0, 0.187], ["Se", "4i", 0.1878, 0, 0.6204]], "relaxed_in": "r²SCAN+rVV10", "before_relaxation": {"source": "a calculated one from the Alexandria database", "space_group": "C2/m", "cell": {"a": 11.51, "b": 3.872, "c": 9.612, "beta": 114.24}, "sites": [["Pt", "2a", 0, 0, 0], ["Ge", "4i", 0.2333, 0, 0.1786], ["Te", "4i", 0.4677, 0, 0.1748], ["Se", "4i", 0.198, 0, 0.6427]]}}, "notes_on_the_results": {"notes": ["With a gap as narrow as this crystal's, r²SCAN+rVV10 can put the wrong valley lowest, as it does in Ge.", "Through its 4 Te, Pt shares edges with 2 Pt, and corners with 4 Ge. Through its 1 Te and 2 Se, Ge shares corners with 2 Pt and 2 Ge (Ge–Se–Ge 102°).", "The strongest bonds, judged by their lengths, form layers, and the shortest contact between those is Se–Se at 3.64 Å.", "The formation energy is relative to fcc Pt, diamond Ge, trigonal Te and trigonal Se.", "No moments survive from a start with parallel spins.", "The band gap is indirect, from a point near k = (0.57, 0, 0.3) to Γ. The least direct gap lies at Γ. Here k is in the reciprocal axes of the conventional cell.", "Spin–orbit coupling changes the gap by at most a third, and on average narrows the direct gaps by under a third of the least one, so the bands are taken not to be inverted by it."]}, "run_times": {"relaxation_and_ground_state": ["The learned potential PET-MAD, first guess at the structure, which DFT may not use (7 atoms): 16 s on 4 vCPUs (AMD EPYC).", "Our DFT code, r²SCAN+rVV10 single point, 5 runs (7 atoms): from 8 s (81 k-points) to 16 s (240 k-points) on 4 vCPUs (AMD EPYC), summing to 58 s.", "Our DFT code, r²SCAN+rVV10 relaxation, 2 runs (7 atoms): 20 s (240 k-points, 6 steps) and 23 s (108 k-points, 11 steps) on 16 vCPUs (AMD EPYC).", "Our DFT code, r²SCAN+rVV10 single point with band energies (7 atoms, 135 k-points, bands at 232 k-points): 11 s on 16 vCPUs (AMD EPYC).", "Our DFT code, r²SCAN+rVV10 single point with band energies, 3 runs (7 atoms, 135 k-points): from 10 s (bands at 10 k-points) to 15 s (bands at 26 k-points) on 4 vCPUs (AMD EPYC), summing to 38 s.", "Our DFT code, r²SCAN+rVV10+SOC single point with band energies, 2 runs (7 atoms, 81 k-points): 12 s (bands at 11 k-points) and 14 s (with a search for the band edges over many further k-points) on 16 vCPUs (AMD EPYC).", "Together these used 29 vCPU-minutes."]}}